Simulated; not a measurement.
{"formula": "Na3LiMn2O6", "space_group": "C2/m", "property": "magnetocrystalline anisotropy and orbital moments", "method": {"name": "r²SCAN with spin–orbit coupling, in the projected form, by second variation", "program": "dft", "known_error": "On insulators with first-row d³ or high-spin d⁵ ions in our tests, it missed the measured anisotropy by up to 0.35 meV per magnetic atom. On eight of those in the DFT code, second variation missed by up to 0.13 meV, which was half of that crystal's measured value, and gave the wrong sign for one with a tiny anisotropy. r²SCAN has no unique form for spins that can tilt. On 60 random magnets with small cells, in the DFT code but with older PAW data and coarser k-meshes, the spin–orbit part in its multicollinear form, which we trust less, differed from the projected form's by a median of 21%, and had the other sign for 6. In the projected form, second variation came within 10% of self-consistent runs for 56 of the 58 of those that had both."}, "notes": ["These values belong to the calculated collinear order, which may well not be the real one, and another order would have others.", "The anisotropy is for 0 K, and includes the dipolar energy. We haven't tested the orbital moments against measurements.", "An element's sites are numbered as they come in the structure.", "The remaining notes are on the crystal's structure and ground state.", "In our tests on oxides, the gap in r²SCAN with a U missed measured ones by 0.5 eV on average, and was about as often too wide as too narrow.", "r²SCAN+U can choose the wrong magnetic order, or give one to a crystal that really has none."], "caution": "Some of these results are doubtful; see the notes after them.", "structure": {"cell": {"a": 5.06, "b": 8.767, "c": 5.524, "beta": 107.86}, "sites": [["Na", "2a", 0, 0, 0], ["Na", "4g", 0, 0.3418, 0], ["Li", "2d", 0, 0.5, 0.5], ["Mn", "4h", 0, 0.1671, 0.5], ["O", "4i", 0.2075, 0, 0.6962], ["O", "8j", 0.2458, 0.3202, 0.6974]], "relaxed_in": "r²SCAN+U (U = 1.7 eV on Mn)", "starting_structure": "a calculated one from the Alexandria database"}, "values": {"anisotropy_constant_MJ_per_m3": 0.053, "anisotropy_energy_meV_per_magnetic_atom": 0.019, "easy_axis": "[0.30 0 1]", "hard_axis": "[1 0 0.03]", "direction_is_clear_of_the_known_error": false, "spin_magnetisation_T": 0.6, "orbital_moments_μB": {"spins along [0.30 0 1]": {"Mn": -0.014, "O1": 0.002, "O2": 0.002}, "spins along b": {"Mn": -0.013, "O1": 0.002, "O2": 0.002}}}, "ground_state": {"method": "r²SCAN+U", "program": "dft", "energy_above_hull_meV_per_atom": 0, "magnetic_order": "ferromagnetic", "kind_of_order_is_decided_in_this_method": false}, "notes_on_the_results": {"notes": ["Spin–orbit coupling is added to the collinear state by second variation. In r²SCAN the spin moments within atomic spheres are Mn 2.56 μB. This calculation leaves out the U, so its moments and gap differ from the ground state's. Without spin–orbit coupling, and on a rough k-mesh, the gap is about 2.4 eV.", "The easiest direction comes out as [0.30 0 1]. Spins along b cost 0.0194 meV per magnetic atom more, and along [1 0 0.03], the hardest, 0.0219. The barrier between the first two is K = 0.053 MJ/m³. K is less than semilocal functionals usually miss by in an insulator, so which direction is easier isn't settled.", "In meV per magnetic atom, the energy along b less that along [0.30 0 1] is made of +0.060 from spin–orbit coupling in second variation and −0.041 from the dipolar fields between the atoms (without a sample's shape). Half the change in each element's spin–orbit energy is Na +0.000, Li +0.000, Mn +0.057, O +0.004. That splits what two elements cause together equally between them, and would add up to the first part if second order were exact.", "Orbital moments are means over a site's atoms, projected on orthogonalised (Löwdin) atomic orbitals, in second variation, and positive where parallel to the atom's spin.", "The anisotropy field 2|K|/M would be 0.223 T and the hardness 0.43, but no field, magnetic hardness or energy product is given as a value, since K's sign isn't settled.", "The dipolar part is summed over the spin density of the run without spin–orbit coupling. It leaves out each atom's field on itself, taking an atom to be all the points that lie nearest to it. With touching spheres as the atoms, it would be −0.037 meV per magnetic atom, in place of −0.041.", "In its projected form, r²SCAN sees the spin density only along the direction that is being tested, so a tilt of the spins away from that direction has no exchange field.", "The finest k-mesh has 800 points, with a smearing of 0.05 eV. The directions are compared by their free energies at that smearing. The PAW data and the cutoff, of 594 eV, are the defaults of the DFT code.", "The remaining notes are on the crystal's structure and ground state.", "The magnetic order is undecided, since the lowest states are too close to rank with confidence.", "The gap depends on the order: in r²SCAN+U and on the same k-points, another state, with opposed spins and no net moment, has a gap that is 0.18 eV wider."]}, "run_times": {"this_property": ["r²SCAN single point (12 atoms, 100 k-points, spin-polarised): 15 s on 4 vCPUs (Intel Xeon).", "NumPy and SciPy, dipolar sum over the spin density: 8 s on 4 vCPUs (Intel Xeon).", "r²SCAN single point with force-theorem magnetic anisotropy, continued from the converged state (12 atoms, 100 k-points, 800-point k-mesh for the non-self-consistent bands, spin-polarised): 2.1 min on 4 vCPUs (Intel Xeon).", "Together these used 10 vCPU-minutes."]}}